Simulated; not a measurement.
{"step": "CH3CH(CH3)CH3* → CH3CH(CH2)CH3* + H*", "abbreviations": {"CH3CH(CH2)CH3": "isobutyl, C4H9"}, "face": "θ-CuAl₂(001)", "about": "Part of a network of reactions for the thermal atomic layer deposition of CuAl2 on itself. The slab was cut from the crystal at rev-vdW-DF2's lattice (a = 6.044, c = 4.870 Å), and is 7.1 Å thick, with its lowest 55% of atoms held and Al outermost. In rev-vdW-DF2 it had the lowest surface energy of 29 endings of 9 low-index faces that aren't polar, each in its smallest cell, at chemical potentials midway between those of the film's equilibria with its two neighbouring solids. In rev-vdW-DF2's tests of this slab with Cl, CO and an adatom, a finer k-mesh than the energies' moved an energy of adsorption by up to 0.07 eV (5.8%), a wider cell (where the site was the same) by 0.02 eV (1.8%), and more held layers by 0.10 eV (8.0%), where the percentages are of those energies' mean size. The film is taken to be this form of the crystal, though it may grow in another, or be amorphous.", "method": "Plane-wave PAW DFT in our DFT code. rev-vdW-DF2 made the structures and vibrations, from starts that learned potentials proposed, and r²SCAN+rVV10, optB88-vdW and RPBE are single points on those structures. optB88-vdW is close kin to rev-vdW-DF2, so their agreement shows little, and RPBE has no dispersion, so it binds large fragments too weakly. A star marks what is adsorbed. Each fragment is alone in its cell on a clean face, where a film that grows is crowded and rough. Energies are electronic, with no zero-point energy unless they say so. The slab is Al64Cu24, with its lowest 48 atoms held, in a cell of 1.46 nm² by 25 Å, with a dipole correction. Its k-mesh is 3×3 for structures and 3×3 for energies, which are extrapolated from a Gaussian smearing of 0.2 eV. Each energy had a search for lower electronic states. rev-vdW-DF2's also tested for a magnet, and the other methods have spin only where it found one. Wavenumbers are with the slab held still, so by the reduced mass the stretch of a bond to one of its atoms is too low, by up to about half where that atom is much the lighter. Reactants and products are each at their lowest found, and apart, from runs that aren't among those timed here. Free molecules and solids were relaxed in rev-vdW-DF2 too, in cells and meshes of their own, and each method has one cutoff for them and the slab. Atoms count as bonded within 1.22 times the sum of their covalent radii plus 0.1 Å, and hollows of different stacking aren't told apart.", "search": "The learned potential PET-MAD began 18 scans and 40 guesses with the bonds half made, and refined the lowest, which it also tried at 24 other places. Another learned potential climbed from 32 copies of the lowest tops. DFT tried 4 of the lowest paths, and a lower one may exist. Moves between sites and conformers are taken to be faster than the step. One calculator jumped between all these structures, which is the likely cause of any warning on its trajectory's energy.", "known_errors": ["Against 15 barriers of small molecules on Ru, Rh, Ir and NiAl, derived from measurements (three are those of functionals that match molecular beams, one of them RPBE), the mean absolute error was 0.41 eV (46% of the mean size) in rev-vdW-DF2, 0.50 (55%) in r²SCAN+rVV10, 0.35 (39%) in optB88-vdW and 0.16 (18%) in RPBE. On average rev-vdW-DF2 put the 7 from the gas 0.56 eV (77%) too low, the 5 splittings on the surface 0.29 eV (31%) too low and the 3 recombinations 0.28 eV (22%) too high. In rev-vdW-DF2, 29 differences between them of over 0.2 eV (0.87 on average) were 58% off, and 86% had the right sign. So rev-vdW-DF2 missed our pass mark (0.2 eV and 25%, with differences under 50% off and 85% right in sign). RPBE met it. Trends between faces are barely tested. No measured case had a halogen, a precursor or a large ligand, or was on Mo or a silicide.", "A random 162 steps were searched again on PET-MAD alone, about three times as hard and from another seed. In rev-vdW-DF2 its top was over 0.1 eV lower (about 14% of a typical barrier) in 24, and that much higher in 11. Only 10 of the lower ones were converged saddles that lead to the products, and those were at most 0.5 eV lower.", "As a test of the program alone, VASP made r²SCAN+rVV10 single points on the same structures for 1099 steps of smaller fragments without spin. Its barriers differed from our DFT code's by a mean 0.004 eV (0.6% of their mean size), and by at most 0.03."], "outcome": "The top is a saddle that was converged on DFT's forces, with a negative curvature along its mode. DFT relaxations from its two sides gave the structures before and after it. Those could stop at 0.05 eV/Å, so either may be a shelf and no true minimum.", "top_above_the_reactants_eV": {"rev-vdW-DF2": 1.46, "r²SCAN+rVV10": 1.42, "optB88-vdW": 1.52, "RPBE": 1.63, "range": "0.21 eV, 14% of their mean size (0.10 eV without RPBE)"}, "top_above_the_free_molecule_eV": {"rev-vdW-DF2": 1.11, "r²SCAN+rVV10": 1.09, "optB88-vdW": 1.09, "RPBE": 1.78, "range": "0.69 eV, 54% of their mean size (0.02 eV without RPBE)", "signs": "agree"}, "reaction_energy_eV": {"rev-vdW-DF2": 0.33, "r²SCAN+rVV10": 0.4, "optB88-vdW": 0.26, "RPBE": 0.44, "range": "0.18 eV, 50% of their mean size (0.14 eV without RPBE)", "signs": "agree"}, "rates": {"about": "By transition-state theory, at kT/h over the highest in free energy of the top and the two sides, with no tunnelling, diffusion or count of equivalent paths. Where two fragments meet, a constant is per site, and is to be multiplied by both coverages. The adsorbate's atoms vibrate harmonically on a rigid slab, with imaginary modes and those under 50 cm⁻¹ raised to that, which understates the entropy of what is loosely bound.", "°C": [200, 300, 400], "forward": {"rev-vdW-DF2_zero_point_change_to_the_top_eV": -0.16, "rev-vdW-DF2_prefactor_over_the_top_at_300_°C_per_s": "6.8e+11", "log10_rate_constant_per_s": {"rev-vdW-DF2": [-2.1, 0.4, 2.1], "r²SCAN+rVV10": [-1.6, 0.8, 2.4], "optB88-vdW": [-2.7, -0.1, 1.7], "RPBE": [-3.9, -1.1, 0.9], "range": [2.3, 1.9, 1.5], "range_without_RPBE": [1.1, 0.9, 0.7]}}, "backward": {"rev-vdW-DF2_zero_point_change_to_the_top_eV": -0.02, "rev-vdW-DF2_prefactor_over_the_top_at_300_°C_per_s": "7.8e+12", "log10_rate_constant_per_s": {"rev-vdW-DF2": [1.0, 3.1, 4.6], "r²SCAN+rVV10": [2.2, 4.1, 5.4], "optB88-vdW": [-0.4, 1.9, 3.6], "RPBE": [0.4, 2.6, 4.2], "range": [2.6, 2.2, 1.8], "range_without_RPBE": [2.6, 2.2, 1.8]}}, "from_the_gas": {"about": "Of an ideal gas that is trapped at every collision, and then either leaves or takes this step, on 15 sites a nm².", "collisions_per_site_and_s_at_10_Pa": [11000.0, 9600.0, 8900.0], "log10_chance_per_collision": {"rev-vdW-DF2": [-13.8, -11.9, -10.5], "r²SCAN+rVV10": [-13.6, -11.6, -10.3], "optB88-vdW": [-13.6, -11.7, -10.3], "RPBE": [-20.9, -17.7, -15.4], "range": [7.3, 6.1, 5.1], "range_without_RPBE": [0.2, 0.3, 0.2]}}}, "in_rev-vdW-DF2": {"apart": {"CH3CH(CH3)CH3*": "no bond to the slab", "CH3CH(CH2)CH3*": "C to 1 Al", "H*": "H to 1 Al"}, "along_the_path": {"before": {"eV_against_the_top_on_the_structures_mesh": -1.47, "parting_C1–H2_Å": 1.1, "bonded": "no bond to the slab"}, "top": {"eV_against_the_top_on_the_structures_mesh": 0.0, "parting_C1–H2_Å": 1.54, "bonded": "C to 1 Al; H to 1 Al"}, "after": {"eV_against_the_top_on_the_structures_mesh": -1.19, "parting_C1–H2_Å": 2.66, "bonded": "C to 1 Al; H to 2 Al"}}, "at_the_top": {"bonds_to_the_slab_Å": {"C1–Al(s)": [2.22], "H2–Al(s)": [1.75]}, "own_bonds_Å": {"C1–C5": 1.53, "C5–C7": 1.53, "C5–C11": 1.53}, "bader_charge_e": -0.91, "bader_charges_e": {"C1": -0.43, "C5": 0.08, "C7": 0.02, "C11": 0.02}, "work_function_eV": {"clean": 4.06, "with_it": 3.87}, "largest_move_of_a_slab_atom_Å": 0.33, "wavenumbers_cm-1": "1345i 31 45 50 117 146 207 232 279 364 388 469 666 753 823 896 927 939 983 1052 1116 1153 1168 1290 1305 1347 1353 1370 1429 1436 1447 1451 1475 2842 2846 2920 2923 2957 2978 2990 2995 2998", "structure_Å": "C1 0.00 0.00 2.38; H2 0.81 0.83 1.36; H3 -0.55 -0.96 2.31; H4 0.94 -0.23 2.90; C5 -0.83 1.06 3.10; H6 -1.57 1.47 2.38; C7 0.04 2.22 3.60; H8 0.59 2.70 2.77; H9 0.77 1.86 4.34; H10 -0.58 2.99 4.08; C11 -1.63 0.44 4.26; H12 -0.95 0.00 5.01; H13 -2.25 1.20 4.76; H14 -2.29 -0.36 3.89; Al(s) -0.08 -0.07 0.16"}}, "notes": ["In RPBE the reactant lies above the free molecule at this structure, so that method's rates here mean little.", "No barrier was sought between the gas and its adsorbed state."], "run_times": ["a search for a fragment's poses with the learned potential PET-MAD (102 atoms): 630 s on 16 vCPUs (AMD EPYC).", "a search for a step's saddles with the learned potential PET-MAD (102 atoms): 640 s on 16 vCPUs (AMD EPYC).", "rev-vdW-DF2 search for a saddle and its ends in our DFT code, with the learned potential PET-MAD choosing the steps, 2 runs (102 atoms): 809 to 1,159 s each on 16 vCPUs (AMD EPYC).", "rev-vdW-DF2 relaxation of a slab in our DFT code (88 atoms): 45 s on 16 vCPUs (AMD EPYC).", "rev-vdW-DF2 single point on a slab in our DFT code, with a search for lower electronic states, 3 runs (88 to 102 atoms): 29 to 243 s each on 16 vCPUs (AMD EPYC).", "r²SCAN+rVV10 single point on a slab in our DFT code, with a search for lower electronic states, 2 runs (88 to 102 atoms): 112 to 120 s each on 16 vCPUs (AMD EPYC).", "optB88-vdW single point on a slab in our DFT code, with a search for lower electronic states, 2 runs (88 to 102 atoms): 32 to 67 s each on 16 vCPUs (AMD EPYC).", "RPBE single point on a slab in our DFT code, with a search for lower electronic states, 2 runs (88 to 102 atoms): 34 to 35 s each on 16 vCPUs (AMD EPYC).", "searches for saddles and their ends with a learned potential, and not DFT (102 atoms): 29 s on one shared H100.", "rev-vdW-DF2 force constants of an adsorbate by finite differences in our DFT code, 3 runs (102 atoms): 604 to 950 s each on 16 vCPUs (AMD EPYC)."]}